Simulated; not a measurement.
{"formula": "SrPd4O8", "space_group": "R-3m", "property": "magnetic ordering temperature, exchange couplings and magnons", "method": {"name": "r²SCAN fit to collinear orders' energies, with a classical Monte Carlo", "program": "The DFT code and UppASD 6.0.2", "known_error": "On insulators in our tests, it came within a quarter of the measured ordering temperature for 8 of 17, and was mostly too high."}, "notes": ["The couplings are from the energies of collinear orders, with the relaxed crystal held. 6 runs were made, in cells of up to 26 atoms. The k-meshes have 50 to 64 points.", "They are fitted to E = −Σ J e·e over pairs of unit vectors, so a positive J favours parallel spins. There are 3 couplings, out to 9.3 Å, which take in those of longer bonds. They have as many terms as there are energies, so nothing tests the fit.", "The Curie–Weiss temperature is much rougher than an ordering temperature, and can have the wrong sign where couplings compete.", "A coupling's neighbours are the number of such pairs that an atom of its first site has, on average.", "With the same couplings, quantum spins S would have mean-field and Curie–Weiss temperatures (S + 1)/S times as large as these classical ones.", "An element's sites are numbered as they come in the structure.", "The remaining notes are on the crystal's structure and ground state.", "r²SCAN can choose the wrong magnetic order, or give one to a crystal that really has none."], "caution": "Some of these results are doubtful; see the notes after them.", "structure": {"cell": {"a": 6.192, "c": 17.914}, "sites": [["Sr", "3a", 0, 0, 0], ["Pd", "3b", 0, 0, 0.5], ["Pd", "9d", 0.5, 0, 0.5], ["O", "6c", 0, 0, 0.2213], ["O", "18h", 0.1535, 0.8465, 0.108]], "relaxed_in": "r²SCAN", "starting_structure": "a calculated one from the Alexandria database"}, "values": {"neel_temperature_K": 14, "mean_field_temperature_K": 35, "curie_weiss_temperature_K": -77, "model_keeps_the_order": true, "magnon_bandwidth_meV": null, "mean_spins_with_what_they_induce_μB": {"Pd1": 2.0}, "chief_couplings": [{"pair": "Pd1–Pd1", "distance_Å": 6.19, "neighbours": 6, "spins": "67% opposed", "J_meV": -2.69}, {"pair": "Pd1–Pd1", "distance_Å": 6.96, "neighbours": 6, "spins": "33% opposed", "J_meV": -0.03}, {"pair": "Pd1–Pd1", "distance_Å": 9.32, "neighbours": 6, "spins": "opposed", "J_meV": -0.61}]}, "ground_state": {"method": "r²SCAN", "program": "dft", "energy_above_hull_meV_per_atom": 70, "magnetic_order": "antiferromagnetic"}, "notes_on_the_results": {"notes": ["All of one atom's couplings add up to: Pd1 +8.96 meV. In such a sum each counts as positive where it favours this order. In the model, parallel spins lie 14 meV per spin above this order, with the structure held.", "Cooled in UppASD, the model ends in a spiral or canted state, 0.03 meV per spin below this order. That gain is only 0.6% of the cooled state's energy. In that state the Pd1–Pd1 pairs at 6.19 Å that are parallel in this order have a mean cosine of +0.57, and the Pd1–Pd1 pairs at 6.19 Å that are opposed in this order have a mean cosine of −0.89. That is so near to this order that it counts as the same.", "Couplings that oppose this order cancel 38% of those that favour it. The Monte Carlo's figure is sensitive to errors in that share.", "Since this order isn't stable in the model, it has no magnons.", "The remaining notes are on the crystal's structure and ground state.", "Without a U, the gap in r²SCAN of a compound with moments on an open d shell can be several times too narrow."]}, "run_times": {"this_property": ["r²SCAN single point, 4 runs (26 atoms, spin-polarised): from 11 s to 19 s (both of those: 64 k-points) on 16 vCPUs (AMD EPYC), summing to 61 s.", "r²SCAN single point, 2 runs (26 atoms, 50 k-points, spin-polarised): 31 to 32 s each on 4 vCPUs (AMD EPYC).", "UppASD, classical Heisenberg Monte Carlo temperature scan with the model's ground state (2 spins and 18 couplings per cell, supercells of some thousands of spins): 39 s on 16 vCPUs (AMD EPYC).", "Together these used 31 vCPU-minutes."]}}